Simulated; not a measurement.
{"title": "Diffusion of V through Ta₂C, by Ta vacancies", "series": ["Guests in Ta₂C, on the Ta site", "V in conducting carbides, on a metal's site"], "method": "Plane-wave PAW DFT in our DFT code, in a neutral periodic cell of the ideal crystal, of fixed size, at 0 K, with no zero-point energy or spin–orbit coupling. The learned potential PET-OMat-S 1.0 proposed starting structures, and gives none of the values. r²SCAN relaxed them with quicker settings: a 2×2×2 k-mesh, a smearing of 0.2 eV, coarser grids, larger cores for a host's late metals, and plane waves that fade out around 390 eV. r²SCAN's energies are single points at those structures, on a 6×6×6 mesh (interpolated from a coarser one) with that cutoff at 390 eV and a search for lower electronic and magnetic states, and are extrapolated from a smearing of 0.1 eV to none. PBEsol, RPBE and optB86b-vdW gave single points on the coarse mesh, with spin only where r²SCAN has moments and with those structures stretched to each one's own lattice, and take r²SCAN's correction for the mesh. Tantalum has 13 valence electrons.", "search": "The potential found 21 forms and tried 99 paths between them. r²SCAN then made 16 relaxations, screened the saddles that could matter by single points, and made 7 climbing-image elastic bands, from bent starts. No saddle's vibrations were calculated. The search allows one vacancy, within 5.5 Å of the guest, and at most one host atom on a wrong site, so it leaves out clusters of vacancies. This is diffusion through the perfect lattice, while in a real film grain boundaries are often much faster.", "definitions": "The migration barrier is the highest saddle of the lowest path found on which the guest can travel without end, over the defect's lowest form. The pair has to travel as a whole, so the vacancy must also get round the guest, or leave it and come back. A binding energy is positive where the two attract. The activation energies are the highest saddle over the lone guest on its site, with and without the cost of making the vacancy, and hold at low temperature while few guests are paired. But where a vacancy costs less than the binding energy, most guests on these sites are paired in equilibrium, so the one with equilibrium vacancies counts from the pair, and equals the migration barrier. Clusters aren't allowed for. A guest that prefers another sort of site has to pay that difference too. A removed host atom goes to a reservoir at either of two limits. Each is where the host meets that pure element (body-centred cubic Ta; diamond) or, if that comes first, where the other element's vacancies cost nothing. Each method has its own limits, which are named as in r²SCAN. These are outer bounds, which ignore antisites, the host's other compounds and any that the guest would form. A relaxation volume is by how much the defect would swell the crystal at a fixed shape (which the bulk modulus also assumes), and directions are on the conventional cell's three axes.", "known_errors": "Against measurements, the main method's activation energies with equilibrium vacancies, taken at a pure element's chemical potential or midway between the two and not at these records' narrower limits, were 51% off on average (2.25 eV, and at worst 101% too high, for Mo in MoSi₂) for 10 cases in TiC, ZrC, NbC, NiAl, MoSi₂, TiSi₂, CoSi₂ and TiN, and 9 were too high. That misses our mark for the values. The other functionals erred alike. The cell's size and the search's limits explain a part. The rest, which wasn't tested, is probably that real samples are off stoichiometry, and diffuse by clusters of defects or along boundaries. So diffusion in a real film may be many decades faster. The barrier wasn't checked apart from the other terms. In tests, a final mesh 1.6 times as dense moved 9 barriers by 0.01 eV on average (0.4% of their size, and 0.03 eV at most), and 21 vacancies' formation energies by 0.03 eV on average (1.4% of their size, and 0.13 eV at most). Cells of twice the size moved 14 barriers by 0.09 eV on average (3.0% of their size, and 0.39 eV at most), and 12 vacancies' formation energies by 0.07 eV on average (2.3% of their size, and 0.29 eV at most). VASP in our DFT code's place moved 7 barriers by 0.01 eV on average (0.3% of their size, and 0.02 eV at most), and 4 vacancies' formation energies by 0.01 eV on average (0.3% of their size, and 0.02 eV at most). The search can miss a lower path or form. Of 53 routes that a test searched again, twice as hard and with other potentials, 4 ended with a saddle or a resting form over 0.1 eV lower, and 2 with one that much higher, by up to 23% of the barrier. Binding energies are less sure in proportion. The denser mesh moved 7 of them by 0.03 eV on average (9% of their size, and 0.06 eV at most), and the larger cells moved 10 by 0.04 eV (10%, and 0.14 eV at most).", "host": {"name": "Ta₂C", "structure": "anti-CdI₂ type", "space_group": "P-3m1 (164)", "r²SCAN lattice constants, Å": [3.11, 3.11, 4.942], "r²SCAN bulk modulus, GPa": 270, "supercell": "108 sites, at least 11.85 Å from their images", "formation energy, eV per atom": {"r²SCAN": -0.73, "PBEsol": -0.67, "RPBE": -0.66, "optB86b-vdW": -0.66}, "r²SCAN mean Bader charges, e": {"Ta": 1.0, "C": -2.01}, "r²SCAN chemical potentials, in eV from the pure elements'": {"Ta-rich": {"Ta": 0.0, "C": -2.19}, "C-rich": {"Ta": -1.1, "C": 0.0}}}, "values": {"migration barrier, eV": {"r²SCAN": 3.28, "PBEsol": 3.26, "RPBE": 3.17, "optB86b-vdW": 3.1}, "vacancy's formation energy, eV": {"against pure Ta": {"r²SCAN": 5.46, "PBEsol": 5.68, "RPBE": 5.16, "optB86b-vdW": 5.49}, "Ta-rich": {"r²SCAN": 5.46, "PBEsol": 5.68, "RPBE": 5.16, "optB86b-vdW": 5.49}, "C-rich": {"r²SCAN": 4.36, "PBEsol": 4.68, "RPBE": 4.17, "optB86b-vdW": 4.5}}, "activation energy with equilibrium vacancies, eV": {"Ta-rich": {"r²SCAN": 8.64, "PBEsol": 8.84, "RPBE": 8.23, "optB86b-vdW": 8.51}, "C-rich": {"r²SCAN": 7.54, "PBEsol": 7.84, "RPBE": 7.24, "optB86b-vdW": 7.52}}, "binding energy of the lowest pair, eV": {"r²SCAN": 0.1, "PBEsol": 0.09, "RPBE": 0.1, "optB86b-vdW": 0.08}, "activation energy at a fixed concentration of vacancies, eV": {"r²SCAN": 3.18, "PBEsol": 3.16, "RPBE": 3.07, "optB86b-vdW": 3.02}, "r²SCAN binding energy of a pair 5.39 Å apart, partly with the quicker settings, eV": 0.01, "the path's highest hop that moves the guest": {"in which": "the guest moves 3.29 Å", "its top over the lowest pair, eV": {"r²SCAN": 3.03, "PBEsol": 3.23, "RPBE": 2.96, "optB86b-vdW": 3.04}}, "directions": "That barrier is for travel within the (0 0 1) plane or any equivalent. A vacancy that goes further than 5.5 Å from the guest wasn't tried, and might open more directions at that barrier.", "migration barrier in all three dimensions (an upper bound), eV": {"PBEsol": 4.69, "RPBE": 4.56, "optB86b-vdW": 4.65}}, "rates": {"about": "Each is log₁₀ of a rate in s⁻¹, as ν exp(−E/kT) with that functional's energy. ν is 3.1 THz, the frequency in a sine-shaped well of the limiting hop's r²SCAN height, length and mass. That leaves out the entropy and the number of equivalent hops, which can add two or more decades, and an error of 0.1 eV is 0.75 decades at 400 °C.", "one pair's passages over the highest saddle": {"100 °C": {"r²SCAN": -31.8, "PBEsol": -31.5, "RPBE": -30.3, "optB86b-vdW": -29.4}, "400 °C": {"r²SCAN": -12.1, "PBEsol": -11.9, "RPBE": -11.3, "optB86b-vdW": -10.8}, "800 °C": {"r²SCAN": -2.9, "PBEsol": -2.8, "RPBE": -2.4, "optB86b-vdW": -2.1}}}, "the lowest form, in r²SCAN": {"form": "The guest is on a site of Ta, 0.14 Å from its centre. Empty site: Ta (3.2 Å from the guest).", "guest's nearest atoms' distances, Å": {"C": [2.06, 2.09, 2.09]}, "guest's moment, μB": 0.46, "relaxation volume, Å³": -5.6, "atoms around the guest (x y z from it, Å)": "C -1.50 -0.87 1.11; C 0.02 1.78 1.10; C 1.55 -0.87 1.10; Ta 0.03 -1.78 2.37; Ta -1.53 0.91 2.37; Ta 1.57 0.91 2.36; Ta -1.52 -2.67 -0.14; Ta -3.07 0.02 -0.14; Ta -1.51 2.69 -0.14; Ta 1.57 -2.65 -0.14; Ta -1.47 0.94 -2.56; Ta 0.08 -1.74 -2.57; Ta 1.57 2.70 -0.15; Ta 3.12 0.01 -0.15"}, "the highest saddle, in r²SCAN": {"on a hop in which": "an atom of Ta moves 3.03 Å", "that atom's nearest atoms' distances, Å": {"Ta": [2.73, 2.75, 2.76, 2.78, 3.33, 3.37, 3.42], "C": [2.77, 2.81, 2.92, 2.96], "V": [3.42]}, "guest's nearest atoms' distances, Å": {"C": [2.01, 2.13, 2.14]}, "guest's moment, μB": 0.0, "relaxation volume, Å³": -6.7, "atoms around the guest (x y z from it, Å)": "C -1.45 -0.87 1.10; C 0.06 1.80 1.14; C 1.60 -0.84 1.15; Ta -1.51 0.90 2.37; Ta 0.10 -1.76 2.43; Ta 0.02 -1.71 -2.48; Ta 1.60 0.94 2.41; Ta -1.43 -2.70 -0.05; Ta -1.51 2.67 -0.07; Ta -1.42 1.02 -2.53; Ta 1.63 -2.63 -0.08; Ta 1.63 0.94 -2.50; Ta 1.60 2.72 -0.08; Ta 3.16 0.05 -0.08; Ta -3.01 -0.87 -1.37"}, "path": {"about": "Energies here are r²SCAN's with the quicker settings, over form A, which is the lowest with the final ones. These hops can be repeated without end, and each round advances the guest by 1.56 Å along [1 0 0] on average.", "forms": {"A": {"energy, eV": 0.0, "form": "The guest is on a site of Ta, 0.14 Å from its centre. Empty site: Ta (3.2 Å from the guest)."}, "B": {"energy, eV": 0.13, "form": "The guest is on a site of Ta, 0.12 Å from its centre. Empty site: Ta (3.1 Å from the guest)."}, "C": {"energy, eV": 0.12, "form": "The guest is on a site of Ta, 0.08 Å from its centre. Empty site: Ta (4.4 Å from the guest)."}}, "hops": [{"from": "A", "to": "B", "in which": "an atom of Ta moves 2.97 Å", "top, eV": 2.94}, {"from": "B", "to": "C", "in which": "an atom of Ta moves 3.03 Å", "top, eV": 3.33}, {"from": "C", "to": "B", "in which": "an atom of Ta moves 3.03 Å", "top, eV": 3.33}, {"from": "B", "to": "A", "in which": "an atom of Ta moves 2.97 Å", "top, eV": 2.94}, {"from": "A", "to": "A", "in which": "the guest moves 3.29 Å", "top, eV": 3.07}]}, "run_times": ["r²SCAN relaxation of the perfect supercell, in our DFT code (108 atoms): 64 s on 16 vCPUs (AMD EPYC).", "r²SCAN single points at the full cutoff, on the fine mesh with a search for lower electronic states, and on the coarse mesh, in our DFT code, 2 runs (107 to 108 atoms): 641 to 657 s each on 16 vCPUs (AMD EPYC).", "single points in PBEsol, RPBE, optB86b-vdW, in our DFT code, 2 runs (107 to 108 atoms): 102 to 114 s each on 8 vCPUs (AMD EPYC).", "relaxations of a reference crystal or molecule in each functional, in our DFT code, 8 runs (1 to 8 atoms): 4 to 23 s each on 8 vCPUs (AMD EPYC).", "a search for forms and paths with the learned potential PET-OMat-S 1.0, which only proposes structures (107 atoms): 684 s on 8 vCPUs (Intel Xeon).", "a stretch of the search for the lowest path, which is many r²SCAN relaxations and elastic bands, in our DFT code (107 atoms): 551 s on one H100.", "r²SCAN single points at the full cutoff, on the fine mesh with a search for lower electronic states, and on the coarse mesh, in our DFT code, 7 runs (107 to 108 atoms): 26 to 34 s each on one H100.", "single points in PBEsol, RPBE, optB86b-vdW, in our DFT code, 2 runs (107 to 108 atoms): 12 to 72 s each on one H100.", "a search for single sites' forms with the learned potential PET-OMat-S 1.0, which only proposes structures, 2 runs (107 to 108 atoms): 50 to 214 s each on 4 vCPUs (AMD EPYC, Intel Xeon).", "r²SCAN relaxations of one site, in our DFT code, 2 runs (107 to 108 atoms): 220 to 287 s each on 8 vCPUs (AMD EPYC, AMD EPYC 9755)."]}